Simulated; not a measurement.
{"subject": "Diffusion of Al in place of Co, with one Co vacancy, along the Σ5 (310)[001] symmetric tilt boundary of CoSi2 (fluorite)", "series": ["Vacancies, alone or with a guest, diffusing along the Σ5 (310)[001] symmetric tilt boundary of CoSi2 (fluorite), in which the moving element changes", "Diffusion of Al in place of Co, with one Co vacancy, along grain boundaries of CoSi2 (fluorite), in which the boundary changes"], "method": "Plane-wave PAW r²SCAN, at a cutoff of 510 eV, with no spin–orbit coupling, zero-point energy, tunnelling or entropy. The periodic cell has 174 sites and one defect, 8.4 Å from its images. Its size is fixed, as are the atoms at its second boundary, 12.4 Å away. The perfect crystal's cell has 96 sites, and meshes that are about as dense. A learned potential proposed the defect's forms and the hops between them, some of several atoms at once, within about 4.5 Å of the boundary. An optimiser of ours then relaxed on r²SCAN's forces the forms that might be lowest, and the forms and saddles of the lowest routes, aiming at 0.03 eV/Å, on 4 k-points and with a Gaussian smearing of 0.25 eV. Those runs had no spin. It passed by those of the host's hops that the potential, corrected by the case's DFT results, put about 0.3 eV or more under their route's top. For some lesser hop it found only a path that stays under the route's top, and no saddle. Hops in which atoms pass from site to site in a ring round the cell, or that take an antisite about half its width from the rest of the defect, were left out. Each relaxed hop was traced from end to end, in steps that move no atom by more than about 1 Å, so a short one may have no points but its ends and its top. No frequencies were calculated. Each energy is a single point on 26 k-points, with a search for lower electronic states, extrapolated from a smearing of 0.15 eV. There the program solves a few k-points and interpolates to the rest, and the search's trials take a coarser mesh. The other methods are such single points on r²SCAN's deciding structures, on 26 k-points, scaled to their own volume of CoSi2: PBEsol (390 eV, lengths × 0.9993) and RPBE (390 eV, lengths × 1.0144). Lengths, charges and moments are r²SCAN's. A route is a chain of hops that carries Al on without end, at least partly along the named direction, and its migration barrier is its highest point over that defect's lowest form. A guest and its vacancy or extra atom travel together, within about half the cell's width, so routes on which they part are left out. Of the host's atoms only Co was sent from site to site, so forms and routes with antisites weren't sought, though any that turned up count. They could raise or lower the barrier. Each migration barrier counts from the lowest state in its own cell, so where the boundary binds the mover it can have a higher one than the crystal and still carry more.", "known_errors": "In random cases without a gap, a second search, twice as hard and on another potential, changed the easiest direction's value by 0.03 eV on average (2% of the mean value), and by over 0.1 eV in 4 of 32, and the other direction's by 0.02 eV on average (1% of the mean value), and by over 0.1 eV in 3 of 32. In tests, mostly of metals' grain boundaries, a new search in a cell of about twice the area changed the easiest direction's value by 0.15 eV on average (8% of the mean value), and by over 0.1 eV in 7 of 12, and the other direction's by 0.13 eV on average (6% of the mean value), and by over 0.1 eV in 3 of 11. One ordered boundary or interface at 0 K isn't a real one, which is more disordered and has many routes. ", "lab_check": "Too few measurements could be compared to pass or fail our migration barriers in conducting compounds. The mean error of r²SCAN was 1.56 eV for 3 loosely measured activation energies of guests in films of TiN (205% of their size, with all of ours too high). Such measurements disagree widely, and a film may have open gaps between its grains.", "clean_boundary": {"method": "r²SCAN", "crystal": "fluorite", "sigma": 5, "disorientation_deg": 36.87, "energy_J_m2": 1.29, "excess_volume_A": 0.22, "roomiest_hole_radius_A": 2.49, "roomiest_hole_radius_in_the_bulk_A": 2.3, "repeat_in_coincidence_cells": 2, "found_by": "A search of 6,984 trials on interatomic potentials, ranked by the learned PET-MAD, varied the grains' slide, the boundary's number of atoms and its repeat, at the crystal's composition. r²SCAN relaxed the lowest candidates, and this is the lowest of those that ended soundly, or the simplest that ties with it. Another form lies within 3% of its energy."}, "doubts": ["At the boundary a lone Co vacancy's lowest form has antisites in r²SCAN. Those weren't sought systematically beside the guest, so the pair may be only metastable, and its values don't compare with that vacancy's.", "Some of these results are doubtful; see the notes after them."], "in_the_perfect_crystal": [{"defect": "Al in place of Co, with one Co vacancy", "searched": {"PET-MAD": {"starts": 108, "forms": 57, "paths": 178}, "r²SCAN": {"forms": 3, "paths": 3}}, "forms": [{"form": "A", "Al": {"neighbours_A": {"Co": [2.35, 2.35], "Si": [2.49, 2.57, 2.57, 2.61, 2.72, 2.89, 2.89]}, "next_atom_beyond_those_A": 3.47, "Voronoi_volume_A3": 15.7, "from_the_nearest_Co_site_A": 2.07, "Bader_charge_e": 2.04}, "antisites": ["Al on Si, 2.3 Å from the empty site", "Si on Co, 3.8 Å from the empty site"], "element_of_the_empty_site": "Co", "emptiest_Co_site_before_it_was_emptied": {"neighbours_A": {"Si": [2.3, 2.3, 2.3, 2.3, 2.3, 2.3, 2.3, 2.3]}, "next_atom_beyond_those_A": 3.76, "Voronoi_volume_A3": 10.6}, "nearest_atom_to_that_site_now_A": 0.03, "Al_to_that_A": 2.47, "host_atoms_well_off_their_sites": 1, "over_the_lowest_form_eV": {"r²SCAN": 0.0}}, {"form": "B", "Al": {"neighbours_A": {"Si": [2.47, 2.47, 2.47, 2.48, 2.49, 2.49, 2.5, 2.5]}, "next_atom_beyond_those_A": 3.68, "Voronoi_volume_A3": 13.3, "from_the_nearest_Co_site_A": 0.04, "Bader_charge_e": 1.9}, "emptiest_Co_site_before_it_was_emptied": {"neighbours_A": {"Si": [2.3, 2.3, 2.3, 2.3, 2.3, 2.3, 2.3, 2.3]}, "next_atom_beyond_those_A": 3.76, "Voronoi_volume_A3": 10.6}, "nearest_atom_to_that_site_now_A": 2.03, "Al_to_that_A": 3.72, "over_the_lowest_form_eV": {"r²SCAN": 0.59}}, {"form": "C", "Al": {"neighbours_A": {"Co": [2.43, 2.45, 2.49], "Si": [2.44, 2.53, 2.53]}, "next_atom_beyond_those_A": 2.87, "Voronoi_volume_A3": 15.5, "from_the_nearest_Co_site_A": 1.88, "Bader_charge_e": 2.03}, "antisites": ["Al on Si, 2.3 Å from the empty site", "Co on Si, 2.3 Å from the empty site", "Si on Co, 3.8 Å from the empty site", "Si on Co, 3.8 Å from the empty site"], "element_of_the_empty_site": "Co", "emptiest_Co_site_before_it_was_emptied": {"neighbours_A": {"Si": [2.3, 2.3, 2.3, 2.3, 2.3, 2.3, 2.3, 2.3]}, "next_atom_beyond_those_A": 3.76, "Voronoi_volume_A3": 10.6}, "nearest_atom_to_that_site_now_A": 0.08, "Al_to_that_A": 2.5, "host_atoms_well_off_their_sites": 3, "over_the_lowest_form_eV": {"r²SCAN": 1.81}}], "main_hops": [{"hop": 1, "between_forms": ["B", "C"], "atoms_that_move_A": [["Co", 2.24], ["Si", 2.23], ["Si", 2.0], ["Al", 1.88]], "Al_at_the_top": {"neighbours_A": {"Co": [2.36], "Si": [2.41, 2.42, 2.43, 2.53, 2.55, 2.57, 2.66]}, "next_atom_beyond_those_A": 3.32, "Voronoi_volume_A3": 13.6, "Bader_charge_e": 1.92, "moment_muB": -0.0}, "top_over_its_two_ends_eV": {"r²SCAN": [2.11, 0.88]}, "top_over_the_lowest_form_eV": {"r²SCAN": 2.7}}], "lowest_route_in_any_direction": {"hops_in_a_repeat": 8, "repeat_A": 3.76, "highest_hop": 1, "migration_barrier_eV": {"r²SCAN": 2.7, "PBEsol": 2.6, "RPBE": 2.35}}}], "at_the_boundary": [{"defect": "Al in place of Co, with one Co vacancy", "searched": {"PET-MAD": {"starts": 683, "forms": 667, "paths": 816}, "r²SCAN": {"forms": 77, "paths": 33, "further_tops_looked_at": 36}}, "forms": [{"form": "A", "Al": {"height_A": 0.25, "neighbours_A": {"Co": [2.38, 2.39, 2.51], "Si": [2.52, 2.55, 2.6, 2.67, 2.74, 2.78]}, "next_atom_beyond_those_A": 3.2, "Voronoi_volume_A3": 15.1, "from_the_nearest_Co_site_A": 1.66, "Bader_charge_e": 2.08}, "antisites": ["Al on Si, 5.6 Å from the empty site", "Si on Co, 2.3 Å from the empty site", "Si on Co, 4.0 Å from the empty site"], "atoms_between_sites": ["Co", "Si", "Si", "Si"], "element_of_the_empty_site": "Si", "emptiest_Co_site_before_it_was_emptied": {"height_A": 0.17, "neighbours_A": {"Si": [2.28, 2.32, 2.34, 2.49, 2.49, 2.73], "Co": [2.52, 2.56, 2.61, 2.63]}, "next_atom_beyond_those_A": 3.27, "Voronoi_volume_A3": 12.4}, "nearest_atom_to_that_site_now_A": 0.25, "Al_to_that_A": 2.74, "host_atoms_well_off_their_sites": 5, "over_the_lowest_form_eV": {"r²SCAN": 0.0}}, {"form": "B", "Al": {"height_A": 0.25, "neighbours_A": {"Co": [2.4, 2.4, 2.54], "Si": [2.53, 2.57, 2.58, 2.66, 2.77, 2.78]}, "next_atom_beyond_those_A": 3.31, "Voronoi_volume_A3": 15.4, "from_the_nearest_Co_site_A": 1.64, "Bader_charge_e": 2.05}, "antisites": ["Si on Co, 2.3 Å from the empty site"], "atoms_between_sites": ["Al", "Si", "Si"], "element_of_the_empty_site": "Si", "emptiest_Co_site_before_it_was_emptied": {"height_A": 0.17, "neighbours_A": {"Si": [2.28, 2.32, 2.34, 2.49, 2.49, 2.73], "Co": [2.52, 2.56, 2.61, 2.63]}, "next_atom_beyond_those_A": 3.27, "Voronoi_volume_A3": 12.4}, "nearest_atom_to_that_site_now_A": 0.14, "Al_to_that_A": 5.26, "host_atoms_well_off_their_sites": 3, "over_the_lowest_form_eV": {"r²SCAN": 0.44}}, {"form": "C", "Al": {"height_A": 0.21, "neighbours_A": {"Co": [2.45, 2.45, 2.51, 2.7], "Si": [2.55, 2.57, 2.61, 2.66, 2.67, 2.86]}, "next_atom_beyond_those_A": 3.36, "Voronoi_volume_A3": 14.6, "from_the_nearest_Co_site_A": 2.39, "Bader_charge_e": 2.03}, "antisites": ["Al on Si, 4.3 Å from the empty site", "Si on Co, 4.2 Å from the empty site"], "element_of_the_empty_site": "Co", "emptiest_Co_site_before_it_was_emptied": {"height_A": 0.45, "neighbours_A": {"Si": [2.23, 2.28, 2.3, 2.33, 2.34, 2.37], "Co": [2.64]}, "next_atom_beyond_those_A": 2.96, "Voronoi_volume_A3": 12.8}, "nearest_atom_to_that_site_now_A": 1.83, "Al_to_that_A": 4.15, "host_atoms_well_off_their_sites": 1, "over_the_lowest_form_eV": {"r²SCAN": 0.53}}, {"form": "D", "Al": {"height_A": 0.51, "neighbours_A": {"Co": [2.27, 2.51, 2.88], "Si": [2.43, 2.51, 2.53, 2.61, 2.67, 2.74]}, "next_atom_beyond_those_A": 3.48, "Voronoi_volume_A3": 14.7, "from_the_nearest_Co_site_A": 2.19, "Bader_charge_e": 2.05, "moment_muB": -0.0}, "emptiest_Co_site_before_it_was_emptied": {"height_A": 0.45, "neighbours_A": {"Si": [2.23, 2.28, 2.3, 2.33, 2.34, 2.37], "Co": [2.64]}, "next_atom_beyond_those_A": 2.96, "Voronoi_volume_A3": 12.8}, "nearest_atom_to_that_site_now_A": 1.6, "Al_to_that_A": 3.6, "host_atoms_well_off_their_sites": 1, "over_the_lowest_form_eV": {"r²SCAN": 0.9}}, {"form": "E", "Al": {"height_A": 0.11, "neighbours_A": {"Si": [2.45, 2.45, 2.49, 2.58, 2.63, 2.71, 2.71, 2.98, 2.99], "Co": [2.56, 2.56, 2.58, 2.8]}, "next_atom_beyond_those_A": 3.24, "Voronoi_volume_A3": 12.9, "from_the_nearest_Co_site_A": 2.69, "Bader_charge_e": 2.22}, "antisites": ["Si on Co, 2.3 Å from the empty site"], "atoms_between_sites": ["Al"], "element_of_the_empty_site": "Si", "emptiest_Co_site_before_it_was_emptied": {"height_A": 0.45, "neighbours_A": {"Si": [2.23, 2.28, 2.3, 2.33, 2.34, 2.37], "Co": [2.64]}, "next_atom_beyond_those_A": 2.96, "Voronoi_volume_A3": 12.8}, "nearest_atom_to_that_site_now_A": 1.8, "Al_to_that_A": 3.35, "host_atoms_well_off_their_sites": 1, "over_the_lowest_form_eV": {"r²SCAN": 1.57}}, {"form": "F", "Al": {"height_A": 0.51, "neighbours_A": {"Co": [2.27, 2.44, 2.79], "Si": [2.44, 2.49, 2.49, 2.6, 2.68, 2.79]}, "next_atom_beyond_those_A": 3.54, "Voronoi_volume_A3": 14.5, "from_the_nearest_Co_site_A": 2.22, "Bader_charge_e": 2.09, "moment_muB": 0.0}, "antisites": ["Si on Co, 2.3 Å from the empty site"], "atoms_between_sites": ["Al", "Co", "Si", "Si", "Si", "Si", "Si"], "element_of_the_empty_site": "Si", "emptiest_Co_site_before_it_was_emptied": {"height_A": 0.45, "neighbours_A": {"Si": [2.23, 2.28, 2.3, 2.33, 2.34, 2.37], "Co": [2.64]}, "next_atom_beyond_those_A": 2.96, "Voronoi_volume_A3": 12.8}, "nearest_atom_to_that_site_now_A": 1.59, "Al_to_that_A": 3.51, "host_atoms_well_off_their_sites": 2, "over_the_lowest_form_eV": {"r²SCAN": 1.65}}, {"form": "G", "Al": {"height_A": 0.45, "neighbours_A": {"Co": [2.27, 2.42, 2.85], "Si": [2.41, 2.48, 2.56, 2.6, 2.65, 2.82]}, "next_atom_beyond_those_A": 3.27, "Voronoi_volume_A3": 14.4, "from_the_nearest_Co_site_A": 2.11, "Bader_charge_e": 2.08, "moment_muB": 0.0}, "emptiest_Co_site_before_it_was_emptied": {"height_A": 0.45, "neighbours_A": {"Si": [2.23, 2.28, 2.3, 2.33, 2.34, 2.37], "Co": [2.64]}, "next_atom_beyond_those_A": 2.96, "Voronoi_volume_A3": 12.8}, "nearest_atom_to_that_site_now_A": 1.54, "Al_to_that_A": 3.58, "host_atoms_well_off_their_sites": 2, "over_the_lowest_form_eV": {"r²SCAN": 1.95}}, {"form": "H", "Al": {"height_A": 1.45, "neighbours_A": {"Co": [2.35, 2.56, 2.6, 2.83], "Si": [2.41, 2.49, 2.62, 2.65, 2.68, 2.75, 2.78, 2.81]}, "next_atom_beyond_those_A": 3.22, "Voronoi_volume_A3": 13.3, "from_the_nearest_Co_site_A": 1.04, "Bader_charge_e": 2.16, "moment_muB": -0.0}, "emptiest_Co_site_before_it_was_emptied": {"height_A": 1.21, "neighbours_A": {"Si": [2.22, 2.25, 2.26, 2.29, 2.38, 2.51, 2.53], "Co": [2.49, 2.63]}, "next_atom_beyond_those_A": 3.22, "Voronoi_volume_A3": 11.5}, "nearest_atom_to_that_site_now_A": 1.88, "Al_to_that_A": 6.32, "over_the_lowest_form_eV": {"r²SCAN": 2.38}}, {"form": "I", "Al": {"height_A": 1.02, "neighbours_A": {"Si": [2.41, 2.55, 2.6, 2.66, 2.8, 2.85, 2.96], "Co": [2.42, 2.49, 2.92, 2.95]}, "next_atom_beyond_those_A": 3.03, "Voronoi_volume_A3": 14.3, "from_the_nearest_Co_site_A": 0.62, "Bader_charge_e": 1.99}, "emptiest_Co_site_before_it_was_emptied": {"height_A": 0.03, "neighbours_A": {"Si": [2.31, 2.33, 2.38, 2.46, 2.47, 2.52, 2.55, 2.59, 2.62]}, "next_atom_beyond_those_A": 3.59, "Voronoi_volume_A3": 12.7}, "nearest_atom_to_that_site_now_A": 1.88, "Al_to_that_A": 4.19, "over_the_lowest_form_eV": {"r²SCAN": 2.82}}], "main_hops": [{"hop": 1, "between_forms": ["C", "F"], "atoms_that_move_A": [["Al", 3.51], ["Si", 1.57], ["Co", 1.18]], "Al_at_the_top": {"height_A": 0.24, "neighbours_A": {"Si": [2.31, 2.32, 2.8, 2.83], "Co": [2.44, 2.68, 2.72]}, "next_atom_beyond_those_A": 2.91, "Voronoi_volume_A3": 15.9, "Bader_charge_e": 1.93}, "top_over_its_two_ends_eV": {"r²SCAN": [2.71, 1.59]}, "top_over_the_lowest_form_eV": {"r²SCAN": 3.24}}, {"hop": 2, "between_forms": ["one that isn't listed", "one that isn't listed"], "atoms_that_move_A": [["Co", 3.28], ["Co", 2.67], ["Si", 1.56]], "Co_at_the_top": {"height_A": 1.3, "neighbours_A": {"Si": [2.17, 2.19, 2.43, 2.46, 2.47, 2.55], "Co": [2.21], "Al": [2.37]}, "next_atom_beyond_those_A": 2.96, "Voronoi_volume_A3": 11.4, "Bader_charge_e": -1.17, "moment_muB": 0.24}, "top_over_the_lowest_form_eV": {"r²SCAN": 3.27}}, {"hop": 3, "between_forms": ["D", "G"], "atoms_that_move_A": [["Co", 2.6], ["Co", 2.49]], "Co_at_the_top": {"height_A": 1.94, "neighbours_A": {"Si": [2.15, 2.18, 2.2, 2.4], "Co": [2.61]}, "next_atom_beyond_those_A": 2.77, "Voronoi_volume_A3": 13.6, "Bader_charge_e": -0.54, "moment_muB": -0.19}, "top_over_its_two_ends_eV": {"r²SCAN": [2.48, 1.44]}, "top_over_the_lowest_form_eV": {"r²SCAN": 3.38}}, {"hop": 4, "between_forms": ["B", "E"], "atoms_that_move_A": [["Al", 4.52], ["Si", 2.5], ["Si", 1.7]], "Al_at_the_top": {"height_A": 0.12, "neighbours_A": {"Si": [2.26, 2.28, 2.29, 2.31]}, "next_atom_beyond_those_A": 2.64, "Voronoi_volume_A3": 15.2, "Bader_charge_e": 2.06}, "top_over_its_two_ends_eV": {"r²SCAN": [4.48, 3.35]}, "top_over_the_lowest_form_eV": {"r²SCAN": 4.92}}, {"hop": 5, "between_forms": ["H", "I"], "atoms_that_move_A": [["Co", 3.81]], "Co_at_the_top": {"height_A": 0.83, "neighbours_A": {"Si": [2.1, 2.17, 2.2, 2.22]}, "next_atom_beyond_those_A": 2.52, "Voronoi_volume_A3": 13.8, "Bader_charge_e": -0.7, "moment_muB": 0.8}, "top_over_its_two_ends_eV": {"r²SCAN": [2.77, 2.33]}, "top_over_the_lowest_form_eV": {"r²SCAN": 5.15}}], "lowest_route_along_[001]": {"hops_in_a_repeat": 24, "repeat_A": {"[001]": 10.63, "[1-30]": 0.0}, "highest_hop": 3, "migration_barrier_eV": {"r²SCAN": 3.38, "PBEsol": 3.2, "RPBE": 2.85}}, "lowest_route_along_[1-30]": {"hops_in_a_repeat": 21, "repeat_A": {"[001]": 0.0, "[1-30]": 8.41}, "highest_hop": 5, "migration_barrier_eV": {"r²SCAN": 5.15, "PBEsol": 4.59, "RPBE": 4.35}}}], "result": {"in the perfect crystal": {"migration_barrier_eV": {"r²SCAN": 2.7, "PBEsol": 2.6, "RPBE": 2.35}}, "along [001]": {"migration_barrier_eV": {"r²SCAN": 3.38, "PBEsol": 3.2, "RPBE": 2.85}}, "along [1-30]": {"migration_barrier_eV": {"r²SCAN": 5.15, "PBEsol": 4.59, "RPBE": 4.35}}, "segregation_energy_eV_negative_if_bound": {"r²SCAN": -3.45, "PBEsol": -3.05, "RPBE": -2.8}, "easiest_top_over_the_lowest_state_in_the_perfect_crystal_eV": {"r²SCAN": -0.06, "PBEsol": 0.15, "RPBE": 0.05}, "easiest_direction_less_the_perfect_crystal_eV": {"r²SCAN": 0.69, "PBEsol": 0.6, "RPBE": 0.51}, "agreement": "The methods agree on the sign. In r²SCAN, PBEsol and RPBE the migration barrier is higher along the boundary. They span 0.18 eV, or 26% of the largest.", "with_the_segregation_energy_counted": {"about": "That difference plus the segregation energy is the change in the activation energy of the flux that this defect carries, while it's dilute and in equilibrium with the perfect crystal. A strongly bound one soon fills its sites, and then gains less. Another defect may carry more.", "easiest_direction_less_the_perfect_crystal_eV": {"r²SCAN": -2.76, "PBEsol": -2.45, "RPBE": -2.29}, "agreement": "The methods agree on the sign. In r²SCAN, PBEsol and RPBE that flux has a lower activation energy along the boundary. They span 0.47 eV, or 17% of the largest."}, "log10_rates": {"about": "The common logarithm of (kT/h) exp(−E/kT), per second, with that migration barrier as E. The prefactor is assumed, and entropies and correlation are left out, so it may be off by a few powers of ten. It's for a defect that is already there.", "at_100_C": {"easiest direction": {"r²SCAN": -32.8, "PBEsol": -30.3, "RPBE": -25.6, "spread": 7.2}, "perfect crystal": {"r²SCAN": -23.6, "PBEsol": -22.2, "RPBE": -18.8, "spread": 4.8}}, "at_400_C": {"easiest direction": {"r²SCAN": -12.2, "PBEsol": -10.8, "RPBE": -8.2, "spread": 4.0}, "perfect crystal": {"r²SCAN": -7.1, "PBEsol": -6.3, "RPBE": -4.4, "spread": 2.7}}}}, "structures": {"of": "Al in place of Co, with one Co vacancy, at the boundary, relaxed in r²SCAN", "cell_A": [[10.6311, 0.0, 0.0], [0.0, 8.4046, 0.0], [0.0, 0.0, 24.8159]], "boundary_at_z_A": 12.41, "symbols": "Si Si Si Si Si Si Si Si Si Si Si Si Si Si Si Si Si Si Si Si Co Co Co Co Co Co Co Co Co Co Si Si Si Si Si Si Si Si Si Si Si Si Si Si Si Si Si Si Si Si Si Si Si Si Si Si Si Si Si Si Si Si Si Si Si Si Si Si Si Si Si Si Si Si Si Si Si Si Si Si Si Si Si Si Si Si Si Si Si Si Si Si Si Si Si Si Si Si Si Si Si Si Si Si Si Si Si Si Si Si Si Si Si Si Si Si Si Si Si Si Si Si Si Si Si Si Co Co Co Co Co Co Co Co Co Co Co Co Co Co Co Co Co Co Co Co Co Co Co Co Co Co Co Co Co Co Co Co Co Co Co Co Co Co Co Co Co Co Co Co Co Co Al", "lowest_form_A": [[3.66, 7.07, 0.01], [0.06, 6.96, 0.96], [9.3, 2.71, 1.14], [1.3, 2.67, 1.15], [3.94, 2.69, 1.15], [6.72, 2.5, 1.17], [1.42, 0.26, 1.95], [9.24, 0.24, 1.96], [4.04, 0.05, 1.97], [6.64, 0.03, 1.98], [1.36, 8.12, 22.98], [9.35, 8.11, 22.99], [9.25, 2.19, 23.51], [1.4, 2.17, 23.52], [6.73, 2.35, 23.58], [3.94, 2.54, 23.59], [6.38, 4.64, 24.62], [8.87, 5.31, 24.75], [1.8, 5.15, 24.79], [7.25, 7.15, 24.79], [2.72, 0.79, 0.03], [8.02, 0.85, 0.06], [5.47, 6.51, 1.22], [7.83, 4.4, 1.83], [2.63, 4.32, 1.97], [8.08, 4.06, 22.85], [5.45, 6.57, 23.54], [0.08, 6.29, 23.7], [10.61, 3.74, 24.37], [4.04, 4.79, 24.64], [9.26, 6.01, 2.78], [1.37, 6.01, 2.82], [3.98, 5.98, 2.88], [6.69, 6.02, 3.0], [9.26, 3.55, 3.62], [6.62, 3.5, 3.66], [1.34, 3.53, 3.66], [4.0, 3.49, 3.67], [1.33, 1.02, 4.5], [4.0, 1.01, 4.5], [6.65, 1.01, 4.5], [9.32, 1.03, 4.53], [1.33, 6.91, 5.33], [4.01, 6.92, 5.34], [9.33, 6.92, 5.36], [6.64, 6.92, 5.37], [1.35, 4.42, 6.15], [9.3, 4.41, 6.16], [3.97, 4.38, 6.21], [6.68, 4.4, 6.22], [9.31, 1.88, 7.05], [1.36, 1.87, 7.06], [4.01, 1.89, 7.07], [6.67, 1.88, 7.06], [1.36, 7.79, 7.89], [9.32, 7.78, 7.88], [4.03, 7.78, 7.9], [6.64, 7.8, 7.92], [9.34, 5.27, 8.66], [1.34, 5.27, 8.65], [6.64, 5.3, 8.69], [4.02, 5.3, 8.68], [9.34, 2.78, 9.53], [4.04, 2.75, 9.58], [1.37, 2.77, 9.49], [6.67, 2.76, 9.56], [4.02, 0.32, 10.58], [6.7, 0.31, 10.58], [9.35, 0.23, 10.38], [1.41, 0.21, 10.45], [1.37, 6.12, 11.15], [9.28, 6.15, 11.15], [3.93, 6.17, 11.18], [6.72, 6.16, 11.16], [3.93, 3.7, 12.11], [1.44, 3.68, 12.07], [9.33, 1.13, 12.67], [4.97, 1.49, 13.39], [6.81, 3.66, 12.12], [11.98, 1.2, 12.81], [1.3, 5.72, 13.54], [9.24, 5.8, 13.57], [6.64, 5.76, 13.52], [3.91, 5.75, 13.55], [9.28, 8.13, 14.48], [1.41, 8.1, 14.56], [6.63, 8.09, 14.37], [3.88, 8.13, 14.44], [1.39, 2.24, 15.17], [9.21, 2.34, 15.15], [6.59, 2.48, 15.33], [3.89, 2.37, 15.32], [1.34, 4.8, 16.02], [3.93, 4.83, 16.03], [9.25, 4.83, 16.03], [6.63, 4.87, 16.06], [9.27, 7.37, 16.93], [6.6, 7.38, 16.9], [4.01, 7.34, 16.96], [1.3, 7.32, 16.98], [9.26, 1.49, 17.71], [6.62, 1.5, 17.75], [1.31, 1.48, 17.77], [3.98, 1.48, 17.8], [9.3, 3.99, 18.5], [1.29, 3.98, 18.52], [6.6, 4.04, 18.6], [3.97, 4.02, 18.63], [1.33, 6.54, 19.43], [9.27, 6.54, 19.42], [6.66, 6.54, 19.46], [3.97, 6.53, 19.46], [9.29, 0.67, 20.24], [1.32, 0.63, 20.24], [6.63, 0.69, 20.29], [4.0, 0.68, 20.3], [1.26, 3.14, 21.07], [9.31, 3.15, 21.08], [3.91, 3.22, 21.11], [6.69, 3.22, 21.11], [1.29, 5.72, 21.84], [6.72, 5.69, 21.9], [9.34, 5.71, 21.91], [3.96, 5.64, 22.06], [6.66, 8.31, 22.76], [4.02, 8.3, 22.78], [5.32, 1.78, 2.72], [10.61, 1.86, 2.81], [2.66, 7.74, 3.63], [8.01, 7.75, 3.68], [10.61, 5.23, 4.45], [5.32, 5.18, 4.56], [7.97, 2.71, 5.33], [2.67, 2.69, 5.35], [10.66, 0.2, 6.2], [5.33, 0.2, 6.19], [2.68, 6.12, 7.02], [7.98, 6.12, 7.03], [0.02, 3.59, 7.83], [5.34, 3.59, 7.89], [2.72, 1.04, 8.8], [7.99, 1.05, 8.79], [0.04, 6.96, 9.6], [5.32, 7.02, 9.68], [7.99, 4.47, 10.33], [2.69, 4.45, 10.34], [5.36, 2.09, 11.36], [10.73, 1.98, 11.24], [8.02, 7.62, 12.48], [2.54, 7.6, 12.53], [7.22, 1.62, 13.4], [2.62, 3.93, 14.13], [7.94, 4.02, 14.22], [5.28, 6.49, 15.15], [0.0, 6.51, 15.2], [7.91, 0.68, 15.96], [2.67, 0.6, 16.16], [-0.01, 3.1, 16.75], [5.26, 3.19, 16.92], [2.65, 5.66, 17.73], [7.94, 5.7, 17.72], [-0.04, 8.22, 18.57], [5.32, 8.21, 18.62], [7.96, 2.35, 19.41], [2.63, 2.33, 19.44], [10.6, 4.83, 20.18], [5.3, 4.86, 20.33], [8.02, 7.44, 21.16], [2.66, 7.41, 21.17], [10.62, 1.36, 21.96], [5.31, 1.61, 22.04], [2.45, 4.04, 22.78], [9.33, -4.72, 12.16]], "top_of_the_easiest_route_A": [[3.66, 7.07, 0.01], [0.06, 6.96, 0.96], [9.3, 2.71, 1.14], [1.3, 2.67, 1.15], [3.94, 2.69, 1.15], [6.72, 2.5, 1.17], [1.42, 0.26, 1.95], [9.24, 0.24, 1.96], [4.04, 0.05, 1.97], [6.64, 0.03, 1.98], [1.36, 8.12, 22.98], [9.35, 8.11, 22.99], [9.25, 2.19, 23.51], [1.4, 2.17, 23.52], [6.73, 2.35, 23.58], [3.94, 2.54, 23.59], [6.38, 4.64, 24.62], [8.87, 5.31, 24.75], [1.8, 5.15, 24.79], [7.25, 7.15, 24.79], [2.72, 0.79, 0.03], [8.02, 0.85, 0.06], [5.47, 6.51, 1.22], [7.83, 4.4, 1.83], [2.63, 4.32, 1.97], [8.08, 4.06, 22.85], [5.45, 6.57, 23.54], [0.08, 6.29, 23.7], [10.61, 3.74, 24.37], [4.04, 4.79, 24.64], [9.25, 6.02, 2.77], [1.37, 6.02, 2.81], [3.97, 5.99, 2.87], [6.7, 6.04, 3.0], [9.26, 3.57, 3.6], [6.61, 3.51, 3.65], [1.32, 3.55, 3.65], [4.0, 3.51, 3.66], [1.33, 1.04, 4.49], [3.99, 1.04, 4.49], [6.65, 1.03, 4.49], [9.31, 1.05, 4.51], [1.3, 6.94, 5.31], [4.01, 6.94, 5.32], [9.33, 6.94, 5.35], [6.64, 6.94, 5.36], [1.34, 4.45, 6.13], [9.28, 4.44, 6.15], [3.95, 4.42, 6.18], [6.69, 4.43, 6.19], [9.31, 1.93, 7.03], [1.33, 1.92, 7.03], [4.0, 1.92, 7.03], [6.66, 1.92, 7.04], [1.34, 7.84, 7.86], [9.32, 7.84, 7.88], [4.0, 7.83, 7.85], [6.65, 7.84, 7.88], [9.32, 5.32, 8.67], [1.31, 5.35, 8.63], [6.63, 5.31, 8.68], [4.03, 5.35, 8.62], [9.33, 2.81, 9.5], [4.0, 2.84, 9.49], [1.38, 2.85, 9.45], [6.64, 2.82, 9.55], [4.0, 0.33, 10.41], [6.67, 0.3, 10.43], [9.33, 0.36, 10.45], [1.36, 0.33, 10.41], [1.4, 6.25, 11.16], [9.24, 6.24, 11.09], [3.95, 6.26, 11.16], [6.69, 6.2, 11.16], [4.02, 3.78, 11.95], [1.44, 3.79, 11.95], [6.63, 1.24, 12.78], [3.95, 1.4, 12.89], [9.36, 3.84, 11.96], [12.01, 1.37, 12.86], [1.37, 5.68, 13.52], [9.2, 5.93, 13.42], [6.62, 5.54, 13.47], [3.98, 5.69, 13.53], [9.23, 8.13, 14.51], [1.37, 8.08, 14.53], [6.68, 8.05, 14.48], [3.94, 8.06, 14.54], [1.42, 2.21, 15.24], [9.27, 2.04, 15.34], [6.76, 2.38, 15.07], [3.96, 2.2, 15.25], [1.39, 4.75, 15.99], [3.96, 4.73, 16.0], [9.26, 4.9, 16.27], [6.6, 4.84, 16.18], [9.28, 7.32, 16.98], [6.56, 7.32, 17.01], [4.01, 7.27, 17.0], [1.31, 7.26, 16.96], [9.28, 1.44, 17.8], [6.62, 1.43, 17.83], [1.32, 1.45, 17.78], [4.0, 1.44, 17.79], [9.3, 3.94, 18.58], [1.29, 3.94, 18.54], [6.6, 3.95, 18.61], [4.02, 3.94, 18.57], [1.36, 6.49, 19.43], [9.28, 6.52, 19.47], [6.64, 6.52, 19.52], [3.94, 6.47, 19.48], [9.31, 0.62, 20.26], [1.34, 0.61, 20.26], [6.62, 0.66, 20.32], [3.98, 0.67, 20.33], [1.28, 3.12, 21.07], [9.32, 3.13, 21.1], [3.9, 3.19, 21.11], [6.7, 3.2, 21.13], [1.3, 5.7, 21.85], [6.7, 5.66, 21.9], [9.34, 5.7, 21.92], [3.97, 5.62, 22.06], [6.66, 8.32, 22.77], [4.02, 8.29, 22.78], [5.32, 1.79, 2.71], [10.61, 1.87, 2.8], [2.66, 7.75, 3.63], [8.01, 7.76, 3.67], [10.6, 5.25, 4.43], [5.32, 5.2, 4.54], [7.97, 2.73, 5.31], [2.66, 2.71, 5.33], [10.64, 0.23, 6.18], [5.33, 0.23, 6.17], [2.66, 6.16, 6.98], [7.98, 6.15, 7.04], [0.0, 3.65, 7.82], [5.33, 3.63, 7.83], [2.68, 1.1, 8.75], [7.99, 1.1, 8.77], [0.02, 7.05, 9.62], [5.32, 7.04, 9.61], [7.98, 4.5, 10.34], [2.69, 4.58, 10.29], [5.28, 2.03, 11.27], [10.75, 2.1, 11.23], [7.36, 3.32, 12.98], [2.69, 7.75, 12.57], [8.01, -0.69, 12.47], [2.69, 3.75, 13.98], [9.5, 3.96, 14.35], [5.33, 6.41, 15.16], [-0.01, 6.4, 15.12], [7.88, 0.55, 16.15], [2.66, 0.53, 16.16], [0.0, 3.11, 16.72], [5.36, 3.07, 16.77], [2.67, 5.57, 17.69], [7.92, 5.66, 17.8], [0.0, 8.17, 18.59], [5.28, 8.17, 18.68], [7.97, 2.31, 19.46], [2.64, 2.31, 19.42], [10.61, 4.81, 20.2], [5.3, 4.8, 20.31], [8.01, 7.42, 21.19], [2.66, 7.39, 21.18], [10.63, 1.35, 21.96], [5.3, 1.6, 22.05], [2.46, 4.03, 22.78], [9.17, -6.88, 12.82]]}, "notes_on_the_results": {"doubts": ["For Al in place of Co, with one Co vacancy, at the boundary: in this narrow cell it can travel through its periodic image, by a closed row of displaced atoms or by leaving a part of itself behind, which is no lone defect's route. Such forms, and the hops whose proposed paths do so, were set aside. ", "For Al in place of Co, with one Co vacancy, at the boundary: its lowest form has an atom on another element's site, and might come apart. Such forms weren't sought systematically, so other cells may have one that was missed. In r²SCAN, at the relaxations' settings, it lies 0.38 eV under the lowest relaxed form with none, from which its barriers would be that much lower. The relaxed hops of its routes don't pass that form, so its barriers assume equilibrium between the forms, and leaving it may take more.", "For Al in place of Co, with one Co vacancy, at the boundary: its route along [001] passes a form with an atom on another element's site, and such routes weren't sought systematically.", "For Al in place of Co, with one Co vacancy, at the boundary: its route along [1-30] passes a form with an atom on another element's site, and such routes weren't sought systematically.", "For Al in place of Co, with one Co vacancy, at the boundary: the final single point at its highest point along [1-30] is magnetic, which lowers it by 0.06 eV in r²SCAN, and it wasn't relaxed in that state.", "For Al in place of Co, with one Co vacancy, in the perfect crystal: its lowest form has an atom on another element's site, and might come apart. Such forms weren't sought systematically, so other cells may have one that was missed. In r²SCAN, at the relaxations' settings, it lies 0.58 eV under the lowest relaxed form with none, from which its barriers would be that much lower.", "For Al in place of Co, with one Co vacancy, in the perfect crystal: its route in any direction passes a form with an atom on another element's site, and such routes weren't sought systematically.", "For Al in place of Co, with one Co vacancy, in the perfect crystal: its highest hop in any direction moves 4 atoms at once, by 8.3 Å in all, in a cell only 10.6 Å wide, so its barrier may depend on that width."]}, "run_times": ["search for forms and paths on the learned potential PET-MAD, 2 runs (173 atoms): 5,397 to 13,450 s each on 16 vCPUs (AMD EPYC, Intel Xeon).", "r²SCAN relaxations of forms, paths and saddles in the DFT code, 29 runs (173 atoms): 20 to 264 s each on one H100.", "force constants on the learned potential PET-MAD, from which DFT's optimiser starts, 23 runs (173 atoms): 48 to 716 s each on 8 vCPUs (AMD EPYC, AMD EPYC 9755, Intel Xeon).", "search for forms and paths on the learned potential PET-MAD, 26 runs (95 to 173 atoms): 2 to 4,870 s each on 8 vCPUs (AMD EPYC, Intel Xeon).", "r²SCAN single point, with a search for lower electronic states, in the DFT code, 15 runs (95 to 173 atoms): 40 to 81 s each on one H100.", "PBEsol stresses of the perfect crystal, for its lattice, in the DFT code (3 atoms): 6 s on 16 vCPUs (AMD EPYC).", "PBEsol single point, with a search for lower electronic states, in the DFT code, 3 runs (173 atoms): 21 to 23 s each on one H100.", "RPBE stresses of the perfect crystal, for its lattice, in the DFT code (3 atoms): 6 s on 16 vCPUs (AMD EPYC).", "RPBE single point, with a search for lower electronic states, in the DFT code, 3 runs (173 atoms): 22 to 27 s each on one H100.", "r²SCAN single point, with a search for lower electronic states, in the DFT code (174 atoms): 42 s on one H200.", "PBEsol single point, with a search for lower electronic states, in the DFT code (174 atoms): 25 s on one H200.", "RPBE single point, with a search for lower electronic states, in the DFT code (174 atoms): 19 s on one H200.", "r²SCAN relaxations of forms, paths and saddles in the DFT code, 5 runs (95 atoms): 149 to 954 s each on 8 vCPUs (AMD EPYC, AMD EPYC 9755, Intel Xeon).", "r²SCAN single point, with a search for lower electronic states, in the DFT code, 4 runs (95 to 96 atoms): 340 to 562 s each on 8 vCPUs (AMD EPYC, AMD EPYC 9755).", "r²SCAN single point, with a search for lower electronic states, in the DFT code, in which at least one calculation stopped for want of memory (95 atoms): 430 s on 8 vCPUs (AMD EPYC).", "PBEsol single point, with a search for lower electronic states, in the DFT code, 3 runs (95 to 96 atoms): 149 to 227 s each on 8 vCPUs (AMD EPYC, AMD EPYC 9755).", "RPBE single point, with a search for lower electronic states, in the DFT code, 3 runs (95 to 96 atoms): 137 to 293 s each on 8 vCPUs (AMD EPYC, AMD EPYC 9755)."]}